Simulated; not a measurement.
{"material": "amorphous Si₃₃Ge₃₂S₃₅", "nominal_atomic_percent": {"Ge": 32.0, "S": 35.0, "Si": 33.0}, "how_its_cells_were_made": "A learned potential (a NEP) cooled 6 melts of about 100 atoms (starting temperature 1200 K) at 0.7 K/ps, under 0.3 GPa, and another, PET-MAD, annealed them. VASP, in r²SCAN+rVV10 without spin, then relaxed each glass's atoms and volume at 0 K. The melts were cooled under a load, which was chosen to bring six trial glasses near their measured densities. So fast a quench leaves more disorder than a real glass has, and the composition may really crystallise or unmix.", "cell": "Number 2 of 6. One cell's values scatter about the glass's.", "atoms_in_the_cell": {"Ge": 32, "S": 35, "Si": 33}, "structure": {"method": "A learned potential's quench, last relaxed in r²SCAN+rVV10 by our DFT code.", "cubic_cell_side_angstrom": 13.402, "positions_angstrom": {"Ge": [[12.46, 4.14, 0.92], [1.23, 6.95, 1.91], [2.66, 7.64, 7.18], [0.89, 10.78, 12.22], [1.92, 9.26, 8.98], [9.59, 0.04, 6.61], [12.92, 0.34, 10.75], [12.49, 2.5, 11.71], [1.37, 5.4, 3.8], [3.46, 4.0, 3.68], [12.84, 1.62, 3.45], [11.86, 11.29, 8.37], [11.93, 10.18, 11.8], [2.38, 11.72, 8.79], [12.93, 6.4, 0.26], [6.56, 12.69, 0.98], [10.31, 1.11, 0.91], [9.5, 10.78, 0.94], [10.52, 7.13, 0.83], [2.85, 12.13, 1.7], [0.61, 7.05, 11.54], [8.81, 12.81, 13.29], [4.48, 11.98, 13.24], [12.61, 4.09, 3.34], [10.4, 3.3, 13.02], [2.77, 2.08, 0.55], [2.4, 8.92, 11.47], [3.46, 0.5, 12.09], [4.88, 9.73, 12.23], [7.42, 1.4, 4.14], [5.64, 13.39, 5.41], [11.64, 7.54, 7.51]], "S": [[10.9, 7.19, 3.24], [7.4, 6.64, 7.02], [12.69, 5.85, 6.56], [0.33, 8.81, 5.04], [0.97, 1.19, 5.05], [3.91, 5.72, 7.49], [7.76, 9.36, 0.96], [4.04, 1.48, 6.21], [5.01, 9.45, 2.38], [6.15, 3.03, 1.05], [3.34, 10.84, 5.17], [5.14, 7.65, 4.7], [10.84, 4.56, 9.55], [5.53, 7.57, 9.94], [3.67, 5.04, 11.58], [7.9, 10.84, 10.19], [5.66, 9.77, 7.34], [6.84, 4.58, 9.98], [9.41, 4.55, 5.5], [0.44, 2.84, 8.18], [8.04, 1.06, 10.26], [8.84, 4.51, 2.35], [8.81, 7.49, 10.07], [3.21, 7.43, 0.88], [4.54, 1.62, 10.39], [6.22, 13.04, 7.82], [6.27, 6.32, 13.13], [7.9, 10.78, 4.19], [10.91, 1.21, 4.68], [11.63, 11.11, 3.88], [10.78, 1.22, 8.19], [10.23, 11.24, 6.9], [0.98, 5.53, 9.82], [5.75, 4.41, 4.84], [0.26, 12.58, 7.44]], "Si": [[4.84, 11.46, 8.38], [12.98, 3.95, 9.85], [11.2, 12.11, 10.56], [4.17, 9.05, 6.01], [7.17, 6.5, 9.11], [12.86, 0.95, 8.49], [6.09, 0.23, 10.01], [12.79, 10.4, 2.17], [9.64, 11.61, 3.16], [2.92, 1.78, 4.46], [4.24, 5.75, 0.14], [13.0, 9.2, 8.52], [0.44, 2.4, 0.23], [0.95, 6.86, 5.67], [4.18, 3.81, 1.37], [1.65, 12.68, 10.97], [5.58, 5.82, 11.18], [8.9, 12.58, 10.94], [5.79, 11.33, 10.56], [1.1, 9.04, 3.05], [12.73, 0.58, 1.2], [0.58, 11.99, 0.96], [5.49, 6.13, 6.15], [3.58, 0.81, 2.46], [7.96, 3.75, 4.15], [10.44, 5.17, 3.68], [11.35, 9.41, 0.59], [10.67, 6.66, 9.55], [3.16, 10.28, 3.1], [5.92, 1.21, 2.23], [12.2, 8.19, 10.48], [6.78, 10.67, 2.32], [9.5, 0.57, 3.16]]}}, "density": {"method": "The volume that VASP's r²SCAN+rVV10 gave after the learned potential's quench.", "known_error": "It was about 4% under the measured density in 32 chalcogenide glasses and films.", "g_per_cm3": 3.02}, "thermal_conductivity": {"method": "Calculated by the harmonic theory of Allen and Feldman, in r²SCAN+rVV10 without spin, by our plane-wave PAW DFT code. That relaxed the cell's atoms again at its volume, to 0.003 eV/Å, and found its force constants by perturbation theory, at 300 eV and Γ. They were interpolated to 4×4×4 wavevectors, with the long-ranged forces of the Born charges. A mode's diffusivity sums its couplings to the others by the heat flux, and we gave that sum's delta function a Gaussian's standard deviation of 0.71 meV, which is four spacings of the lower half of the modes. The modes have Bose–Einstein statistics, and the structure is frozen at every temperature. Anharmonicity, the long free paths of sound waves, any electrons' heat and a film's interfaces are left out.", "known_error": "It usually reads low, and it failed its check on changes. For about 35 chalcogenide glasses and films at room temperature, it gave a median of about 0.75 of the measured value, and 0.6 to 1.15 for eight in ten. Most bulk selenides read about 0.7, as did Ge₂Sb₂Te₅, the best-measured film, while one laboratory's films and two Te-rich glasses mostly read high. It followed the changes among bulk Ge–Ga–Se glasses, but among like tellurides it did worse than assuming none. Other temperatures are unchecked, and many such glasses soften or crystallise below 600 K.", "at_300_k_w_per_m_k": 0.282, "along_x_y_and_z_at_300_k_w_per_m_k": [0.318, 0.277, 0.25], "by_temperature_w_per_m_k": {"100 K": 0.223, "150 K": 0.253, "200 K": 0.268, "250 K": 0.277, "300 K": 0.282, "400 K": 0.287, "500 K": 0.29, "600 K": 0.292}}, "dielectric_response": {"method": "Perturbation theory in r²SCAN+rVV10 by our DFT code, on one shifted k-point, with the ions' part from the harmonic modes at Γ. One soft mode can dominate that part in a cell.", "known_error": "These weren't checked against measurements, and defect levels in a quenched cell's gap can inflate them. In 99 chalcogenide cells the electronic constant was a median 6% above that of a method in VASP, and the static one 9%. In this cell, the program warned that the k-points may be too few for this response.", "electronic_dielectric_constant": 9.65, "static_dielectric_constant": 13.0, "mean_born_charges_e": {"Ge": 0.53, "S": -1.79, "Si": 1.38}}, "run_times": ["r²SCAN+rVV10 relaxation, perturbation theory with a field and Allen–Feldman sums in our DFT code (100 atoms): 454 s on 16 vCPUs (AMD EPYC)."]}